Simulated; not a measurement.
{"formula": "Zn3Al2Te6", "space_group": "R3", "property": "refractive index and optical absorption", "method": {"name": "r²SCAN+rVV10 by independent particles, moved to HSE06's gap, without excitons, local fields, phonons or spin–orbit coupling", "program": "dft", "known_error": "In our tests on 54 crystals with direct gaps over 1.2 eV, it missed the refractive index measured below the gap by 3% on average, while Abbe numbers were about a quarter too high, and absorption near the edge was often only half the measured."}, "notes": ["The onsets share the error of HSE06's gap. In our tests on 150 semiconductors to which it gave 1 to 4 eV, HSE06 missed the measured gap by 0.3 eV on average, and was up to about 1 eV too narrow in ionic ones.", "The remaining notes are on the crystal's structure and ground state.", "The gap in r²SCAN+rVV10 is typically 20 to 30% too narrow, by our tests.", "With spin–orbit coupling a gap in r²SCAN+rVV10 is usually too narrow, so it needn't be nearer the real one than the gap without."], "caution": "Some of these results are doubtful; see the notes after them.", "values": {"refractive_index_at_long_wavelengths": 2.71, "electronic_permittivity": 7.37, "refractive_index_at_589_nm": 2.97, "refractive_index_at_589_nm_by_polarisation": {"across c": 2.96, "along c": 3.01}, "birefringence_at_long_wavelengths": 0.034, "birefringence_at_589_nm": 0.048, "abbe_number": null, "onset_of_direct_absorption_at_1_per_μm_eV": 2.6, "onset_above_band_gap_eV": 0.07, "onset_of_direct_absorption_at_10_per_μm_eV": 3.22, "direct_absorption_at_589_nm_per_μm": 0, "efficiency_of_an_ideal_solar_cell_0.5_μm_thick_by_direct_absorption_percent": 10.4}, "structure": {"cell": {"a": 7.369, "c": 20.896}, "sites": [["Zn", "9b", 0.0055, 0.3155, 0], ["Al", "3a", 0, 0, 0.1639], ["Al", "3a", 0, 0, 0.4994], ["Te", "3a", 0, 0, 0.2908], ["Te", "3a", 0, 0, 0.6264], ["Te", "3a", 0, 0, 0.9464], ["Te", "9b", 0.0126, 0.3449, 0.4595]], "relaxed_in": "r²SCAN+rVV10", "starting_structure": "a calculated one, made by putting other elements into a structure from the Materials Project or the Crystallography Open Database and relaxing it with the learned potential PET-OMat"}, "ground_state": {"method": "r²SCAN+rVV10", "program": "dft", "energy_above_hull_meV_per_atom": 19, "magnetic_order": "none"}, "notes_on_the_results": {"notes": ["Every transition is moved up by 0.37 eV, which makes the least direct gap 2.54 eV, as in HSE06. That is also its band gap, to within 0.02 eV.", "The transition across r²SCAN+rVV10's least direct gap, at Γ, is allowed: its Kane energy 2|p|²/m is 2.54 eV, as a mean over polarisations (0.00 across c and 7.6 along c). Another strong transition lies only 0.06 eV higher, and isn't counted.", "The polarisations' onsets lie close together: their spread, from where one reaches 1 per μm to where all do, is 0.03 eV.", "Up to 10 eV, the mean ε₂, smoothed by 0.1 eV, has a peak of 16 at 4.5 eV.", "The mean index rises by 0.2912 from 656 to 486 nm, for an Abbe number of 6.8, which doesn't count, since the crystal absorbs at or near those wavelengths.", "Sunlight (AM1.5G) offers 5.8 mA/cm² above the band gap of 2.53 eV, of which a film 500 nm thick on a mirror, with no reflection at its front, absorbs 5.1. With only the radiative loss of a perfect absorber with that gap, a film's efficiency would be 10.4%.", "Spin–orbit coupling, which is left out, narrows the least direct gap by 0.25 eV, and may move the onsets by as much."]}, "run_times": {"this_property": ["HSE06 single point with band energies (11 atoms, 3×3×3 k-mesh, bands at 6 k-points): 39 s on 16 vCPUs (AMD EPYC).", "r²SCAN+rVV10 single point with independent-particle optics, 2 runs (11 atoms, 4×4×4 k-mesh): 56 s (1 k-point for the optics, 22 empty bands) and 18 min (58 empty bands, k·p interpolation between the k-points) on 4 vCPUs (AMD EPYC).", "Together these used 87 vCPU-minutes."]}}